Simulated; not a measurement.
{"formula": "NaGdMgWO6", "space_group": "P2_1", "property": "magnetic ordering temperature, exchange couplings and magnons", "method": {"name": "r²SCAN fit to collinear orders' energies, with a classical Monte Carlo", "program": "The DFT code and UppASD 6.0.2", "known_error": "Our tests had too few crystals with such spins to give its error."}, "notes": ["These values belong to the calculated collinear order, which may well not be the real one, and another order would have others.", "The couplings are from the energies of collinear orders, with the relaxed crystal held. 15 runs were made, in cells of up to 40 atoms. The k-meshes have 18 to 36 points.", "The Curie–Weiss temperature is much rougher than an ordering temperature, and can have the wrong sign where couplings compete.", "A coupling's neighbours are the number of such pairs that an atom of its first site has, on average.", "With the same couplings, quantum spins S would have mean-field and Curie–Weiss temperatures (S + 1)/S times as large as these classical ones.", "The model leaves out the spins' dipolar energy, which matters where they order at a few kelvin.", "The values leave out spin–orbit coupling.", "The remaining notes are on the crystal's structure and ground state.", "In a wide-gap oxide of Ti, V, Nb, Ta, Mo or W, the gap in r²SCAN is typically 0 to 15% below the measured edge of absorption, by our tests.", "r²SCAN can choose the wrong magnetic order, or give one to a crystal that really has none."], "caution": "Some of these results are doubtful; see the notes after them.", "structure": {"cell": {"a": 5.378, "b": 5.506, "c": 7.813, "beta": 90.31}, "sites": [["Na", "2a", 0.2467, 0, 0.001], ["Gd", "2a", 0.2618, 0.0876, 0.5005], ["Mg", "2a", 0.2504, 0.5377, 0.7537], ["W", "2a", 0.2409, 0.5318, 0.2348], ["O", "2a", 0.0465, 0.217, 0.7784], ["O", "2a", 0.0699, 0.2359, 0.2174], ["O", "2a", 0.1552, 0.5037, 0.4949], ["O", "2a", 0.3272, 0.5586, 0.011], ["O", "2a", 0.4466, 0.8073, 0.3087], ["O", "2a", 0.4699, 0.8311, 0.6914]], "relaxed_in": "r²SCAN", "starting_structure": "a calculated one from the Open Quantum Materials Database"}, "values": {"neel_temperature_K": 1.8, "mean_field_temperature_K": 4.3, "curie_weiss_temperature_K": -3.4, "model_keeps_the_order": true, "magnon_bandwidth_meV": 0.35, "fastest_magnon_speed_km_per_s": 0.13, "mean_spins_with_what_they_induce_μB": {"Gd": 7.0}, "chief_couplings": [{"pair": "Gd–Gd", "distance_Å": 3.76, "neighbours": 2, "spins": "opposed", "J_meV": -0.35}, {"pair": "Gd–Gd", "distance_Å": 3.94, "neighbours": 2, "spins": "opposed", "J_meV": -0.15}, {"pair": "Gd–Gd", "distance_Å": 5.38, "neighbours": 2, "spins": "parallel", "J_meV": 0.04}, {"pair": "Gd–Gd", "distance_Å": 5.51, "neighbours": 2, "spins": "parallel", "J_meV": 0.02}]}, "ground_state": {"method": "r²SCAN", "program": "dft", "energy_above_hull_meV_per_atom": 0, "magnetic_order": "antiferromagnetic"}, "notes_on_the_results": {"notes": ["They are fitted to E = −Σ J e·e over pairs of unit vectors, so a positive J favours parallel spins. There are 5 couplings, out to 7.8 Å, which take in those of longer bonds. Of the couplings, 1 is too small to tell from none, and taken as none. The fit misses the energies by 0.00 meV per spin, where those energies span 0.99 meV per spin.", "All of one atom's couplings add up to: Gd +1.11 meV. In such a sum each counts as positive where it favours this order. In the model, parallel spins lie 0.99 meV per spin above this order, with the structure held.", "In the model this order is stable against every small turn, so no spiral, canting or other order lies lower.", "In one direction its order has next to no stiffness, since its layers or chains are hardly coupled or since couplings cancel, and a lone layer or chain of such spins never quite orders. So the Monte Carlo's figure is only an estimate: the temperature at which the order spreads across the finite sample that was simulated, or across one of its layers. Whether and where the real crystal orders would depend on its anisotropy and on quantum fluctuations, which are left out.", "The magnons are from linear spin-wave theory without anisotropy. The long waves' speed in the slowest direction couldn't be settled."]}, "run_times": {"this_property": ["r²SCAN single point, 14 runs (spin-polarised): from 11 s (20 atoms, 36 k-points) to 35 s (40 atoms, 24 k-points) on 16 vCPUs (AMD EPYC), summing to 5.9 min.", "r²SCAN single point (20 atoms, 36 k-points, spin-polarised): 26 s on 4 vCPUs (AMD EPYC).", "UppASD, classical Heisenberg Monte Carlo temperature scan with the model's ground state and spin waves (2 spins and 8 couplings per cell, supercells of some thousands of spins): 34 s on 16 vCPUs (AMD EPYC).", "Together these used 1.8 vCPU-hours."]}}